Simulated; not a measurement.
{"formula": "Ag3AsSe3", "space_group": "R3c", "property": "refractive index and optical absorption", "method": {"name": "r²SCAN by independent particles, moved to HSE06's gap, without excitons, local fields, phonons or spin–orbit coupling", "program": "dft", "known_error": "In our tests on 54 crystals with direct gaps over 1.2 eV, it missed the refractive index measured below the gap by 3% on average, while Abbe numbers were about a quarter too high, and absorption near the edge was often only half the measured."}, "notes": ["Local fields, which are strong in a molecule or a molecular ion, would lower the index most along its bonds, and can halve the birefringence.", "The onsets share the error of HSE06's gap. In our tests on 80 compounds of Cu or Ag, HSE06 missed the measured gap by 0.35 eV on average, and was usually too narrow.", "Coordinates of k are in the reciprocal axes of the conventional cell.", "The remaining notes are on the crystal's structure and ground state.", "A real form can lie above another if it is made at high pressure or temperature. DFT can also misrank two forms, as r²SCAN puts rutile above anatase, and hcp Co above bcc.", "r²SCAN puts Cu's and Ag's filled d levels too high, so such a compound's gap is typically 0.6 to 1.1 eV too narrow, and can close."], "caution": "Some of these results are doubtful; see the notes after them.", "values": {"refractive_index_at_long_wavelengths": 2.95, "electronic_permittivity": 8.69, "refractive_index_at_589_nm": 3.47, "refractive_index_at_589_nm_by_polarisation": {"across c": 3.61, "along c": 3.17}, "birefringence_at_long_wavelengths": 0.273, "birefringence_at_589_nm": 0.445, "abbe_number": null, "onset_of_direct_absorption_at_1_per_μm_eV": 1.95, "onset_above_band_gap_eV": 0.49, "onset_of_direct_absorption_at_10_per_μm_eV": 2.58, "direct_absorption_at_589_nm_per_μm": 2.7, "efficiency_of_an_ideal_solar_cell_0.5_μm_thick_by_direct_absorption_percent": 16.2}, "structure": {"cell": {"a": 11.389, "c": 8.957}, "sites": [["Ag", "18b", 0.0306, 0.4071, 0], ["As", "6a", 0, 0, 0.1219], ["Se", "18b", 0.2132, 0.4517, 0.6569]], "relaxed_in": "r²SCAN", "starting_structure": "a measured one from the Crystallography Open Database"}, "ground_state": {"method": "r²SCAN", "program": "dft", "energy_above_hull_meV_per_atom": 18, "magnetic_order": "none"}, "notes_on_the_results": {"notes": ["Every transition is moved up by 0.44 eV, which makes the least direct gap 1.89 eV, as in HSE06. The band gap in HSE06 is 1.46 eV, and without phonons nothing is absorbed between the two.", "The transition across r²SCAN's least direct gap, at a point near k = (0, 0, 0.27), is weak: its Kane energy 2|p|²/m is 0.03 eV, as a mean over polarisations (0.00 across c and 0.10 along c). The first transition at that point whose mean Kane energy is 1 eV or more lies 0.52 eV higher.", "Some polarisation reaches 1 per μm at 1.94 eV, and at 2.50 eV all of them do, a spread of 0.55 eV. By axis, it is first reached at 1.94 eV across c and 2.50 eV along c.", "Up to 9 eV, the mean ε₂, smoothed, has peaks of 13 at 3.2 eV, 9.3 at 4.7 eV and 8.4 at 5.9 eV.", "Light of 589 nm lies above the direct gap, so the index there is the real part of a complex one, which we haven't tested and which can change fast with the wavelength. The mean index rises by 0.6988 from 656 to 486 nm, for an Abbe number of 3.5, which doesn't count, since the crystal absorbs at or near those wavelengths.", "Sunlight (AM1.5G) offers 30.5 mA/cm² above the band gap of 1.46 eV, of which a film 500 nm thick on a mirror, with no reflection at its front, absorbs 15.3 by direct transitions. With only the radiative loss of a perfect absorber with that gap, a film's efficiency would be 16.2%. With so indirect a gap a real film also absorbs with a phonon's help, as silicon does, and could be far more efficient.", "The remaining notes are on the crystal's structure and ground state.", "The crystal lies 18 meV per atom above another structure of this formula, in space group Pnma."]}, "run_times": {"this_property": ["HSE06 single point with band energies (14 atoms, 54 k-points, bands at 4 k-points): 86 s on 16 vCPUs (AMD EPYC).", "r²SCAN single point with independent-particle optics, 2 runs (14 atoms, 4×4×4 k-mesh): 21 s (1 k-point for the optics, 21 empty bands) and 8.0 min (62 empty bands) on 4 vCPUs (AMD EPYC).", "Together these used 56 vCPU-minutes."]}}